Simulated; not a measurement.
{"formula": "Ca2Mg2GeSi", "space_group": "P-6m2", "property": "band gap", "method": {"name": "HSE06, without phonons or spin–orbit coupling", "program": "dft", "known_error": "In our tests HSE06 closed several narrow gaps, of up to 0.3 eV, and an optical one of 0.75 eV. A zero can also be false where the real crystal has a lower symmetry."}, "structure": {"cell": {"a": 4.59, "c": 7.608}, "sites": [["Ca", "2g", 0, 0, 0.2491], ["Mg", "1c", "1/3", "2/3", 0], ["Mg", "1f", "2/3", "1/3", 0.5], ["Ge", "1d", "1/3", "2/3", 0.5], ["Si", "1e", "2/3", "1/3", 0]], "relaxed_in": "r²SCAN", "starting_structure": "a calculated one from the Open Quantum Materials Database"}, "values": {"band_gap_eV": 0.0}, "ground_state": {"method": "r²SCAN", "program": "dft", "energy_above_hull_meV_per_atom": 96, "band_gap_eV": 0.0, "magnetic_order": "none"}, "run_times": {"this_property": ["HSE06 single point (6 atoms, 144 k-points): 14 s on 16 vCPUs (Intel Xeon)."]}}